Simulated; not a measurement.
{"formula": "Cs2SnP2Se6", "space_group": "P2_1/c", "property": "the band gap in LAK, TASK, mTASK or HLE17, semilocal stand-ins for a hybrid", "method": {"name": "a meta-GGA made for gaps, starting from the crystal as relaxed in r²SCAN+rVV10", "program": "VASP 6.6.1", "settings": {"functional": "LAK"}, "run_in": "LAK", "in_general": "Each meta-GGA is self-consistent on the ground state's structure and magnetic order, without spin–orbit coupling. Against measured gaps, our mean signed errors for s–p semiconductors and for insulators over 4.5 eV were: TASK +0.1 and −0.5 eV, mTASK +0.4 and +0.5, LAK −0.2 and −2.4, HLE17 −0.3 and −1.7, and r²SCAN −0.6 and −2.5. All were low for oxides with empty d shells, and TASK averaged −0.7 in oxides and fluorides. VASP gives the levels, and our own scripts find the band edges. Any check in GPAW calls Libxc through a wrapper of our own for LAK and HLE17, and makes some of its PAW files afresh."}, "structure": {"cell": {"a": 10.08, "b": 12.77, "c": 11.274, "beta": 94.26}, "sites": [["Cs", "4e", 0.1093, 0.1628, 0.1012], ["Cs", "4e", 0.3426, 0.6549, 0.8418], ["Sn", "4e", 0.2871, 0.0254, 0.7242], ["P", "4e", 0.0165, 0.0408, 0.4125], ["P", "4e", 0.4684, 0.5797, 0.4648], ["Se", "4e", -0.0038, 0.582, 0.7743], ["Se", "4e", 0.1532, 0.65, 0.1138], ["Se", "4e", 0.2073, 0.1163, 0.4279], ["Se", "4e", 0.2484, 0.564, 0.4421], ["Se", "4e", 0.4621, 0.1976, 0.91], ["Se", "4e", 0.4559, 0.0946, 0.2106]], "relaxed_in": "r²SCAN+rVV10", "starting_structure": "a measured one from the Crystallography Open Database"}, "values": {"band_gap_in_LAK_in_eV": 2.38, "excess_of_the_least_direct_gap_over_the_band_gap_in_LAK_in_eV": 0}, "notes_on_the_results": {"notes": ["Band gap in LAK, by VASP, on the structure that r²SCAN+rVV10 gave: 2.38 eV, direct, at Γ.", "Band gap in r²SCAN+rVV10 itself, by our DFT code in the ground state: 2.21 eV, direct, at Γ."]}, "run_times": {"this_calculation": ["VASP, LAK ground state and band-edge search (44 atoms, 8 k-points): 33 min on 16 vCPUs (AMD EPYC)."]}}